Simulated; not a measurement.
{"formula": "ZrTiNb3", "space_group": "Cmcm", "property": "plasma frequency and Fermi velocity", "method": {"name": "r²SCAN", "program": "The DFT code and BoltzTraP2 26.3.1", "known_error": "In our tests on 28 metals, its plasma frequencies missed the measured ones by 13% in the median and were mostly too high, most of all in the magnets Fe and FeSn, at 1.7 and 2.6 times the measured."}, "notes": ["BoltzTraP2 interpolated the bands from 3360 irreducible k-points. The sums over the Fermi surface are at 300 K, without spin–orbit coupling. The plasma frequency is Drude's, unscreened. All electrons are taken to have one mean free path λ, which isn't calculated. Correlations that make electrons heavier are left out.", "These are the figures of the magnetic order that is given, and can change much with that order."], "caution": "The crystal's structure or ground state is in some doubt; see the notes after the results.", "structure": {"cell": {"a": 4.738, "b": 16.482, "c": 4.788}, "sites": [["Zr", "4c", 0, 0.0538, 0.25], ["Ti", "4c", 0, 0.2505, 0.25], ["Nb", "4c", 0, 0.4438, 0.25], ["Nb", "4c", 0, 0.6536, 0.25], ["Nb", "4c", 0, 0.8455, 0.25]], "relaxed_in": "r²SCAN", "starting_structure": "a calculated one from the Alexandria database"}, "values": {"plasma_frequency_eV": 4.92, "rms_fermi_velocity_1e5_m_per_s": 3.24, "resistivity_times_mean_free_path_1e-16_ohm_m2": 7.17, "lowest_plasma_frequency_eV": 4.09, "highest_plasma_frequency_eV": 5.37, "resistivity_times_mean_free_path_along_best_axis_1e-16_ohm_m2": 6.0, "resistivity_times_mean_free_path_along_worst_axis_1e-16_ohm_m2": 10.8}, "ground_state": {"method": "r²SCAN", "program": "dft", "energy_above_hull_meV_per_atom": 109, "magnetic_order": "antiferromagnetic"}, "notes_on_the_results": {"notes": ["The plasma frequency is 5.37 eV along a, 5.21 along c and 4.09 along b, with a root mean square of 4.92. On their own k-mesh, these sums have 1.65 states per eV and atom at the Fermi level.", "The resistivity times λ is 6.00 × 10⁻¹⁶ Ω m² along a, 6.28 along c and 10.8 along b, with a harmonic mean of 7.17.", "The remaining notes are on the crystal's structure and ground state.", "DFT often gives a metal weak moments that the real one lacks, so this one's may not be real."]}, "run_times": {"this_property": ["r²SCAN single point with band energies, 15 runs (10 atoms, 540 k-points, spin-polarised): from 46 s (bands at 560 k-points) to 2.7 min (bands at 639 k-points) on 16 vCPUs, summing to 24 min.", "BoltzTraP2, band interpolation and Boltzmann transport, 4 runs (10 atoms, 26 bands): from 6 s (84 irreducible k-points) to 17 s (1,277 irreducible k-points) on 4 vCPUs (Intel Xeon), summing to 39 s.", "BoltzTraP2, band interpolation and Boltzmann transport (10 atoms, 26 bands, 3,360 irreducible k-points): 50 s on 32 vCPUs (AMD EPYC).", "Together these used 7.0 vCPU-hours."]}}